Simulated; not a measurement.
{"formula": "LaYO3", "space_group": "Pnma", "property": "barrier to an ion's migration", "of": {"ion": "O", "charge": -2, "mechanism": "vacancy", "path": "the easiest"}, "method": {"name": "HSE06 in a supercell, on paths from nudged elastic bands in the learned potential PET-MAD", "program": "The DFT code, with UPET 0.3.1 and ASE 3.30 for the paths", "known_error": "In our tests on 21 barriers of charged defects in insulators, nearly all of them vacancies, HSE06 missed the measured one by 0.16 eV on average and was too low in 17, where r²SCAN missed by 0.13 eV."}, "notes": ["The barrier is the least energy, above the lowest form of one isolated vacancy, at which the hops that were found join into an endless path. The energy to make the vacancy, its binding to other defects, and zero-point motion are left out.", "The supercell has 80 atoms and repeats every 11.8 Å, with the crystal's lattice held. The vacancy is made by removing O²⁻, against a uniform background charge, so no polaron goes with it. The lattice is r²SCAN's, and HSE06's own could give another barrier. The potential has no notion of charge, so its own energies may be those of another charge.", "The potential's own values come from structures that the learned potential PET-MAD relaxed and DFT didn't. The potential was trained on r²SCAN, and has no notion of charge.", "HSE06 samples the supercell's whole zone with one special k-point.", "The limiting hop is that of DFT's path, and needn't be the one that sets the potential's own barrier.", "An element's sites are numbered in the order in which the structure lists them.", "Fixed settings of the search for hops, unless a run says otherwise: BFGS relaxes the defect's forms to 0.015 eV/Å or for 150 steps, whichever comes first. A band starts with 5 to 9 images between its ends, and has springs of 1 eV/Å² and the improved tangent. FIRE moves it to 0.3 eV/Å or for 25 steps, and then, with its top image climbing and looser limits for the others, to 0.04 eV/Å or for 80 steps. A band that passes a resting place is split there. A top image that hasn't settled is then moved on its own, by BFGS. A hop is given up if its ends relax to other places, if over 0.12 eV/Å is left on its top image, or if an atom jumps over 2.2 Å between images. In a larger cell BFGS relaxes each form and saddle to 0.01 eV/Å or for 110 steps, with a saddle kept from moving along its band. Any band still running 120 minutes into the search is stopped, and so is any relaxation at 180 minutes.", "Fixed settings of DFT's correction of a hop: it takes up to 10 quasi-Newton steps, which start from the potential's force constants and move no atom over 0.2 Å. They end once the next is predicted to change the energy by under 0.02 eV, or 0.06 after the last that is allowed, and that change is added. A saddle whose first forces reach 0.15 eV/Å (rms) is also tested by a step off it, if any step is left. HSE06 takes its own such steps after the semilocal functional's, from that one's geometry and force constants wherever it has settled the cell.", "The remaining notes are on the crystal's structure and ground state.", "The gap in r²SCAN is typically 20 to 30% too narrow, by our tests."], "caution": "Some of these results are doubtful; see the notes after them.", "values": {"barrier_eV": 0.45, "path_crosses_the_crystal": "in the bc plane", "hops_calculated_in_DFT": [{"between": "O1 and O2", "length_Å": 3.11, "saddle_above_the_lowest_form_eV": 0.41}, {"between": "O1 and O2", "length_Å": 3.13, "saddle_above_the_lowest_form_eV": 0.45}, {"between": "O2 and O2", "length_Å": 3.24, "saddle_above_the_lowest_form_eV": 0.46}, {"between": "O2 and O2", "length_Å": 3.12, "direction": "in the ac plane", "saddle_above_the_lowest_form_eV": 0.48}], "energy_above_the_lowest_form_eV": {"O1": 0.0, "O2": 0.19}, "neighbours_of_the_moving_ion": {"at_the_limiting_saddle": "1 Y at 2.18 Å and 2 La at 2.32 to 2.41 Å", "nearest_other_atom_there": "O at 2.98 Å", "nearest_Y_there_had_they_not_moved": "2.00 Å", "nearest_Y_when_it_is_on_its_lattice_site": "2 at 2.25 Å"}, "by_the_learned_potential_alone": {"barrier_without_size_correction_eV": 0.59, "energies_along_the_limiting_hop_without_size_correction_eV": [0.03, 0.17, 0.42, 0.41, 0.38, 0.54, 0.17, 0.07, 0.0], "limiting_hop_bows_by_Å": 0.5}}, "structure": {"cell": {"a": 6.089, "b": 8.526, "c": 5.884}, "sites": [["La", "4c", 0.049, 0.25, 0.4843], ["Y", "4a", 0, 0, 0], ["O", "4c", 0.4405, 0.25, 0.6296], ["O", "8d", 0.1937, 0.569, 0.692]], "relaxed_in": "r²SCAN", "starting_structure": "a calculated one from the Materials Project"}, "ground_state": {"method": "r²SCAN", "program": "dft", "energy_above_hull_meV_per_atom": 16, "magnetic_order": "none"}, "notes_on_the_results": {"notes": ["As the potential relaxes it in this supercell, without DFT, the vacancy is lowest at O2. It is 0.03 eV higher at O1.", "The barrier isn't corrected for the strain between the defect and its periodic copies, which is often worth 0.1 eV. The potential's correction, from a cell of 320 atoms (16.9 Å), wasn't applied, since the potential is too far from HSE06 here.", "In the potential, and before any correction for the cell's size, the limiting hop has a resting place on the way, 0.15 eV below the saddle.", "For comparison, r²SCAN by the DFT code puts the limiting saddle 0.45 eV above the same form of the vacancy, in the same supercell, where HSE06 has 0.45.", "On the vacancy as r²SCAN had relaxed it, HSE06 found forces of 0.06 eV/Å (rms), and took 1 step, which moved atoms by up to 0.06 Å. On the saddle as r²SCAN had relaxed it, HSE06 found forces of 0.06 eV/Å (rms), and took 1 step, which moved atoms by up to 0.06 Å.", "The limiting hop has another hump, at 0.42 eV in the potential, which DFT didn't calculate, so the barrier may be higher.", "In the supercell the potential has 0.59 eV for the saddle that limits its own easiest path, and on the same structures, with no atom moved, a second potential, PET-OMat, has 0.36 eV.", "The search follows a limited number of forms and hops, and can miss a lower path. Of 13 candidate hops, 7 were followed to a saddle."]}, "run_times": {"this_property": ["HSE06 single point, 13 runs: from 15 s (20 atoms, 18 k-points) to 67 s (79 atoms, 1 k-point, charged cell) on 16 vCPUs (AMD EPYC), summing to 11 min.", "r²SCAN single point, 17 runs: from 8 s (20 atoms, 18 k-points) to 41 s (79 atoms, 1 k-point, charged cell) on 4 vCPUs, summing to 7.3 min.", "The learned potential PET-MAD, relaxations and nudged elastic bands for a vacancy's hops (79 atoms, at least 7 paths, minima and saddles relaxed again with 319 atoms): 32 min on 16 vCPUs (Intel Xeon).", "The learned potential PET-MAD, finite-difference Hessian to precondition DFT's steps, 6 runs (79 atoms): 66 to 82 s each on 4 vCPUs (AMD EPYC), summing to 7.3 min.", "Together these used 12 vCPU-hours."]}}